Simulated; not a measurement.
{"step": "Si–H + H in a bond of the channel → bare Si + H₂, in a cell of charge +1", "site": "a dangling bond on Si, backed by two Si and one Ge", "place": "0.8 Å into the Si₀.₇₅Ge₀.₂₅ from interface 2, strained Si₀.₇₅Ge₀.₂₅(110) under SiO₂", "stack": "SiO₂ on strained Si₀.₇₅Ge₀.₂₅(110)", "series": ["H that takes the H off one passivated site (at H125, a dangling bond on Si, backed by two Si and one Ge) in a stack of SiO₂ on strained Si₀.₇₅Ge₀.₂₅(110), by that H", "the step X–H + H in a bond of the channel → bare X + H₂, in a cell of charge +1 (X is the site's own atom), at the dangling bonds in a stack of SiO₂ on strained Si₀.₇₅Ge₀.₂₅(110)"], "model": "The clean cell has 231 atoms and is 10.9 × 11.5 Å in the plane. It repeats 19 Å of Si₀.₇₅Ge₀.₂₅ and 12 Å of amorphous SiO₂, with no vacuum. In the plane the Si₀.₇₅Ge₀.₂₅ has r²SCAN's lattice constant of Si (a = 5.444 Å). The alloy has its share of Ge in each plane, at random, but its atoms that bond to the film's anions are all Si, and so are those that bear H. Its band edges are those of a 16-atom cell, which in r²SCAN lay within 0.06 eV (about 10% of the gap) of the mean of six random 64-atom ones. The film is one small, fully bonded network of about 2.3 g/cm³, which stands in for the glass. The channel's atoms with one, two and three bonds to O number 10, 1 and 0 at interface 1, and 10, 0 and 0 at interface 2. The cell has the bonds of a model of SiO₂ on Si(110). That is one of 48 networks that were annealed by switching bonds under a model of springs, with six H atoms on chosen sorts of site. The learned potential PET-MAD relaxed the lowest, and r²SCAN chose among eight for a low energy, a clean gap, a small field in the channel and a usual density. The cell was aged until 47 anneals and pushes with PET-MAD proposed nothing that r²SCAN put 0.01 eV lower. r²SCAN then relaxed its atoms and its period. A real interface has many local structures, and this is only one.", "method": "Plane-wave PAW DFT in our DFT code, with waves that fade out about a cutoff of 510 eV and end at 561, the one k-point (¼, ¼, ¼) and 0.01 eV of Gaussian smearing. A model of springs sketched routes for this step, with its possible partners and the sides from which they meet. A learned potential followed those, and proposed 4 routes. The meta-GGA r²SCAN took a single point at each one's top, and relaxed the ends of each, with all atoms free in a fixed lattice. It ran a climbing-image nudged elastic band of five inner images on 3 of them, and the one with about the lowest top is given, with a preference for the named bonds and for low ends. The screened hybrid HSE06 then relaxed that route's ends and band again. The values in the double range-separated hybrid HISS are single points on HSE06's structures. A charge's periodic images are removed by this study's own solution of Komsa and Pasquarello's model for layered dielectrics. A band edge is the bulk's in the same functional, lined up by the potential in its layer. Every functional's start, top and end were solved with a search for lower electronic states. This is one step at one site of one model, and another mechanism can be lower. The energies have no vibrations, tunnelling or temperature.", "known_errors": "Against 10 measured activation energies of H₂'s reaction with dangling bonds and of the H's loss, with zero-point terms, HSE06 was 0.35 eV off on average (16% of their size). That missed our marks, but beat predicting no change between like cases. The others' mean misses were: HISS 0.36 eV (17%), r²SCAN 0.39 eV (18%). At the Si and Ge of a channel, its barriers counted from H₂ in the gas were on average 0.33 eV too low (21%), and its energies to free an H atom 0.48 eV too high (18%). Some of the measured barriers count from H₂ dissolved in the oxide, which could move that first error by 0.1 eV (6%) either way. Those are all in Si, SiGe, SiC or SiO₂, and no other material's, passivant's or step's energy was checked. In 162 cases drawn at random, a wider search from another seed found a top over 0.1 eV lower in r²SCAN for 11, by up to 1.05 eV (65% of its barrier). In 124 cases, VASP's r²SCAN barrier on the same structures differed by 0.01 eV on average (0.9%). A site alone was relaxed once from the clean stack's structure, with no search for lower forms. ", "notes": ["In HSE06 the program warned that an end may lie above its minimum, which would make the barrier from it too low.", "In HSE06 the path passes a well of at least 0.34 eV, so it is more than one step, and only one of its tops was climbed.", "In HSE06 the path dips at least 0.14 eV under its end on that side of the top, so the barrier from that dip is higher.", "In r²SCAN another route's start, with the reactants placed otherwise, lies 0.28 eV under this one's, so the barrier from there is that much higher."], "conventions": "The reaction energy is the end's less the start's. Each is this route's own local minimum, with the reactants or the products side by side, and their lowest form can lie well under it. Atoms keep their numbers in the clean stack, but for added ones and the site's own H, which follow those, and z runs across the layers. Each near atom is given in one periodic image, so a bond may cross the cell's edge. An IAO charge is an atom's charge in our DFT code's intrinsic atomic orbitals. This thin cell's gap is wider than the bulk's, so it can hold a carrier on atoms that it would leave in a thick layer.", "bonds_in_HSE06": {"broken": ["Si2–H232", "Si2–H233", "Ge24–H233"], "formed": ["Si2–Ge24", "H232–H233"]}, "barrier_eV": {"HSE06": 0.66, "HISS": 0.76, "r²SCAN": 0.64}, "reverse_barrier_eV": {"HSE06": 0.5, "HISS": 0.5, "r²SCAN": 0.61}, "reaction_energy_eV": {"HSE06": 0.17, "HISS": 0.26, "r²SCAN": 0.03}, "eV over the neutral dangling bond alone, H₂ in the gas and a hole at the valence edge of Si₀.₇₅Ge₀.₂₅": {"start": {"HSE06": 0.09, "HISS": -0.1, "r²SCAN": 0.34}, "top": {"HSE06": 0.75, "HISS": 0.66, "r²SCAN": 0.97}, "end": {"HSE06": 0.25, "HISS": 0.16, "r²SCAN": 0.36}}, "agreement_of_the_functionals": {"spread_of_the_barrier": "0.12 eV, or 18% of HSE06's barrier", "all_give_the_reaction_energy_one_sign": true}, "paths": {"HSE06": {"distance_along_it_angstrom": [0.0, 0.66, 2.2, 3.53, 5.18, 6.86, 7.92], "uncorrected_energy_eV": [0.0, 0.09, 0.66, 0.04, 0.38, 0.18, 0.18], "lengths_angstrom": {"Si2–Ge24": [2.97, 3.15, 2.52, 2.36, 2.33, 2.33, 2.33], "Si2–H232": [1.47, 1.47, 1.55, 1.84, 3.14, 4.4, 4.04], "Si2–H233": [1.56, 1.54, 1.58, 1.92, 2.93, 3.99, 4.51], "Si18–H233": [3.33, 3.16, 2.98, 3.97, 4.25, 5.08, 5.78], "Ge24–H233": [1.71, 1.67, 1.93, 3.09, 3.81, 4.88, 5.62], "H232–H233": [2.43, 2.33, 1.23, 0.79, 0.74, 0.74, 0.74]}}, "r²SCAN": {"distance_along_it_angstrom": [0.0, 1.94, 3.44, 4.54, 5.84, 7.53, 8.74], "uncorrected_energy_eV": [0.0, 0.63, 0.08, 0.09, 0.25, 0.1, 0.05], "lengths_angstrom": {"Si2–Ge24": [2.98, 2.51, 2.35, 2.35, 2.33, 2.32, 2.32], "Si2–H232": [1.47, 1.55, 1.9, 1.88, 2.71, 4.03, 3.96], "Si2–H233": [1.55, 1.59, 1.9, 1.9, 2.56, 3.59, 4.44], "Si18–H233": [3.32, 2.98, 4.18, 3.57, 4.05, 4.78, 5.76], "Ge24–H233": [1.7, 1.93, 3.26, 3.03, 3.5, 4.52, 5.58], "H232–H233": [2.42, 1.23, 0.78, 0.78, 0.74, 0.74, 0.74]}}}, "hydrogen's_vibrations_in_r²SCAN": {"moving_atoms_with_all_others_held": ["H232", "H233"], "harmonic_modes_per_cm": {"start": [380, 606, 659, 1031, 1941, 2238], "top": ["930i", 502, 651, 697, 1740, 1919], "end": [266, 315, 357, 399, 461, 4455]}, "zero_point_energy_to_add_eV": {"barrier": {"H": -0.084, "D": -0.059}, "reverse_barrier": {"H": -0.046, "D": -0.033}, "reaction_energy": {"H": -0.037, "D": -0.026}}}, "rates": {"about": "Estimates as (kT/h) exp(−barrier/kT), with any zero-point term above, and with no entropy or tunnelling. They are for atoms that already lie as at that end, so the supply of a reactant isn't in them. A barrier under 0.15 eV has none, nor has a path with no top between its ends, or an end that is held or that lies over a dip. The isotope ratio is from the harmonic partition functions of the modes above. An error of 0.1 eV is a factor of 18 at 125 °C, and of 6 at 400 °C.", "forward at 125 °C": {"log10_per_second": {"HSE06": 5.6, "HISS": 4.4, "r²SCAN": 5.9}, "spread_in_decades": 1.5, "rate_over_that_with_D_for_every_moving_H": 2.2}, "forward at 400 °C": {"log10_per_second": {"HSE06": 8.8, "HISS": 8.1, "r²SCAN": 9.0}, "spread_in_decades": 0.9, "rate_over_that_with_D_for_every_moving_H": 1.7}, "reverse at 125 °C": {"log10_per_second": {"r²SCAN": 5.8}, "rate_over_that_with_D_for_every_moving_H": 2.7}, "reverse at 400 °C": {"log10_per_second": {"r²SCAN": 8.9}, "rate_over_that_with_D_for_every_moving_H": 2.2}}, "electrons_in_HSE06": {"gap of Si₀.₇₅Ge₀.₂₅, eV": 0.9, "start": {"iao_charges": {"H232": -0.04, "H233": -0.08, "Si2": 0.19, "Si18": -0.02, "Ge24": 0.14}, "localised orbitals over the valence edge of Si₀.₇₅Ge₀.₂₅": [{"eV": 1.14, "spin": "both", "filling": 0.0, "largest_shares": {"Ge24": 0.11, "H233": 0.05, "Si2": 0.03, "Si30": 0.03}}]}, "top": {"iao_charges": {"H232": 0.03, "H233": 0.13, "Si2": 0.07, "Si18": -0.02, "Ge24": -0.04}}, "end": {"iao_charges": {"H232": -0.01, "H233": 0.01, "Si2": 0.14, "Si18": 0.0, "Ge24": -0.09}, "localised orbitals over the valence edge of Si₀.₇₅Ge₀.₂₅": [{"eV": 0.17, "spin": "both", "filling": 0.0, "largest_shares": {"Si2": 0.41}}]}}, "ends_in_HSE06": {"start": [{"atom": "H232", "bonds_angstrom": {"Si2": 1.474}}, {"atom": "H233", "bonds_angstrom": {"Si2": 1.558, "Ge24": 1.711}, "bond_angles_degrees": [130.2]}, {"atom": "Si2", "bonds_angstrom": {"H232": 1.474, "H233": 1.558, "Si10": 2.342, "Si5": 2.349}, "bond_angles_degrees": [94.2, 94.9, 106.5, 115.1, 117.9, 120.6]}, {"atom": "Si18", "bonds_angstrom": {"Si30": 2.341, "Si7": 2.345, "Ge24": 2.364, "Ge20": 2.376}, "bond_angles_degrees": [97.4, 108.6, 110.8, 110.9, 112.5, 115.9]}, {"atom": "Ge24", "bonds_angstrom": {"H233": 1.711, "Si34": 2.359, "Si18": 2.364, "Si14": 2.364}, "bond_angles_degrees": [78.2, 108.7, 111.5, 115.1, 117.3, 119.2]}], "end": [{"atom": "H232", "bonds_angstrom": {"H233": 0.74}}, {"atom": "H233", "bonds_angstrom": {"H232": 0.74}}, {"atom": "Si2", "bonds_angstrom": {"Si10": 2.322, "Si5": 2.324, "Ge24": 2.326}, "bond_angles_degrees": [117.0, 117.9, 120.5]}, {"atom": "Si18", "bonds_angstrom": {"Si30": 2.326, "Si7": 2.337, "Ge20": 2.372, "Ge24": 2.377}, "bond_angles_degrees": [106.3, 108.2, 108.6, 108.9, 109.5, 115.3]}, {"atom": "Ge24", "bonds_angstrom": {"Si2": 2.326, "Si14": 2.372, "Si18": 2.377, "Si34": 2.391}, "bond_angles_degrees": [98.4, 110.3, 111.1, 111.5, 112.0, 113.0]}]}, "near_atoms_in_HSE06_angstrom": {"start": {"H233": [1.31, 0.03, 1.24], "H232": [0.16, 0.06, -0.9], "Si2": [1.5, 0.01, -0.31], "Ge24": [-0.13, 0.0, 2.17], "O173": [-1.23, -1.91, -1.29], "O174": [-1.44, 2.0, -1.57], "Si18": [-1.35, 1.98, 1.75], "Si14": [-1.33, -2.01, 1.83], "Si3": [-2.45, -1.92, -0.19], "Si7": [-2.5, 1.91, -0.29], "Si5": [2.65, -2.04, -0.34], "Si10": [2.68, 2.03, -0.36], "Si135": [-0.41, -2.89, -2.3], "O218": [0.74, -2.09, -3.08], "O217": [0.71, 2.15, -3.09], "Si144": [-0.46, 3.01, -2.37], "O185": [2.21, -0.01, -3.01], "Si34": [1.53, 0.0, 3.84], "O198": [3.15, 2.15, -1.96], "O231": [3.14, -2.17, -1.92], "Si153": [2.23, 1.59, -3.19], "Ge20": [0.06, 3.88, 1.86], "O195": [-3.04, -1.33, -3.5], "Si32": [2.81, -1.94, 3.53], "Si33": [2.85, 1.92, 3.55], "Si30": [-2.68, 1.92, 3.67], "O230": [-1.22, 0.26, -5.91], "Si158": [-1.33, -1.17, -6.67]}, "top, those over 0.1 Å from the start": {"H233": [0.0, 0.0, 0.0], "H232": [0.51, 0.02, -1.12], "Si2": [1.58, 0.01, 0.01], "Ge24": [-0.04, 0.0, 1.93], "O185": [2.21, -0.02, -3.21], "Si34": [1.55, 0.0, 3.7], "O198": [3.1, 2.03, -1.9], "O231": [3.11, -2.07, -1.86]}, "end, those over 0.1 Å from the start": {"H233": [-0.75, 0.13, -3.67], "H232": [-0.95, 0.04, -2.96], "Si2": [1.59, 0.0, 0.18], "Ge24": [0.02, -0.01, 1.89], "O174": [-1.37, 2.02, -1.49], "O218": [0.76, -2.2, -3.09], "O185": [2.08, -0.02, -3.18], "O198": [3.13, 1.99, -1.91], "O231": [3.13, -2.04, -1.89]}}, "other_routes_in_r²SCAN": ["Its top lies 0.06 eV over the given one's.", "Its top lies 0.05 eV over the given one's."], "run_times": ["r²SCAN relaxation in our DFT code (231 atoms): 51 s on 16 vCPUs (AMD EPYC).", "r²SCAN single point with a search for lower states in our DFT code, 5 runs (230 to 232 atoms): 146 to 327 s each on 16 vCPUs (AMD EPYC, Intel Xeon).", "sketches of the reaction's routes from a model of springs: 6 s on 2 vCPUs (AMD EPYC).", "searches for saddles and their ends with a learned potential, and not DFT (232 atoms): 63 s on one shared H100.", "r²SCAN single point in our DFT code, 4 runs (232 atoms): 49 to 100 s each on 16 vCPUs (AMD EPYC, Intel Xeon).", "r²SCAN relaxation of a reaction's end in our DFT code, 9 runs (230 to 232 atoms): 68 to 260 s each on 16 vCPUs (AMD EPYC, Intel Xeon).", "r²SCAN elastic band in our DFT code, 3 runs (232 atoms): 1,108 to 1,330 s each on 16 vCPUs (AMD EPYC, Intel Xeon).", "HSE06 relaxation in our DFT code (231 atoms): 279 s on 16 vCPUs (AMD EPYC).", "HSE06 single point with a search for lower states in our DFT code, 2 runs (230 to 231 atoms): 30 to 31 s each on one H200.", "HSE06 relaxation of a reaction's end in our DFT code, 2 runs (232 atoms): 299 to 371 s each on 16 vCPUs (Intel Xeon).", "HSE06 elastic band in our DFT code (232 atoms): 2,299 s on 32 vCPUs (AMD EPYC).", "HSE06 single point with a search for lower states in our DFT code, 3 runs (232 atoms): 484 to 1,324 s each on 32 vCPUs (AMD EPYC, Intel Xeon).", "HSE06 relaxation of a reaction's end in our DFT code (230 atoms): 18 s on one H200.", "HISS single point with a search for lower states in our DFT code, 3 runs (232 atoms): 710 to 716 s each on 32 vCPUs (AMD EPYC, Intel Xeon).", "HISS single point with a search for lower states in our DFT code, 2 runs (230 to 231 atoms): 48 to 51 s each on one H200.", "r²SCAN displacements of hydrogen in our DFT code, 3 runs (232 atoms): 291 to 816 s each on 16 vCPUs (AMD EPYC, Intel Xeon)."]}